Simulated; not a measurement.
{"formula": "SnSbF5", "space_group": "Pbcm", "property": "one free layer's structure and bands, and the energy to peel it off the crystal", "method": {"name": "r²SCAN+rVV10, with HSE06 for the gap that is marked so", "program": "dft", "known_error": "In our tests its exfoliation energies lay within the wide scatter of measurements for three crystals and 35% under the one measurement for a fourth, the gaps of 11 monolayers were on average a fifth narrower than tunnelling spectra give on a substrate (which itself narrows them), and the ionisation energies of three dichalcogenides were within 0.15 eV of the usual values on a substrate, so that with the narrow gaps their affinities came out 0.4 to 0.6 eV too large, while wide-gap BN's ionisation energy was 1.5 eV too small. Those tests were all without HSE06."}, "notes": ["The layer's other figures leave out spin–orbit coupling.", "The layer was relaxed with about 14 Å of vacuum between its images, keeping its symmetry, and wasn't tested for distortions or unstable vibrations. Its cell is converged to about 0.3% by its stress, with any steps made between relaxations in fixed cells.", "The space group and the ground state are the bulk crystal's, as are the sizes of the errors in the later notes, though their warnings about the method hold for the layer too.", "The remaining notes are on the crystal's structure and ground state.", "The gap of a halide in r²SCAN+rVV10 is typically 25 to 35% too narrow, by our tests."], "caution": "Some of these results are doubtful; see the notes after them.", "values": {"exfoliation_energy_meV_per_Å2": 31.9, "exfoliation_energy_meV_per_atom": 109, "exfoliation_energy_without_relaxing_the_layer_meV_per_Å2": 44.8, "layer_band_gap_eV": 4.83, "layer_gap_is_direct": true, "layer_valence_top_at": "Γ", "layer_conduction_bottom_at": "Γ", "layer_band_gap_hse06_eV": 5.4, "layer_band_gap_with_spin_orbit_eV": 4.77, "layer_ionisation_energy_eV": 6.68, "layer_electron_affinity_eV": 1.85, "layer_magnetic_order": "none", "layer_thickness_between_outermost_nuclei_Å": 4.56, "layer_strain_when_freed_percent": {"least": -1.9, "greatest": 2.2}, "layer_spacing_in_the_crystal_Å": 4.64, "shortest_contact_between_layers_Å": 2.89}, "structure": {"free_layer": {"layer_group_in_its_standard_setting": "pbma", "cell": {"a": 8.723, "b": 10.984, "gamma": 90.0}, "columns": ["element", "x", "y", "height_Å"], "atoms": [["Sn", 0.75, 0.0, -2.28], ["Sn", 0.75, 0.5, -2.28], ["Sn", 0.25, 0.0, 2.28], ["Sn", 0.25, 0.5, 2.28], ["Sb", 0.0093, 0.25, -0.295], ["Sb", 0.4907, 0.75, -0.295], ["Sb", 0.5093, 0.25, 0.295], ["Sb", 0.9907, 0.75, 0.295], ["F", 0.5541, 0.6227, -1.693], ["F", 0.5541, 0.8773, -1.693], ["F", 0.9459, 0.1227, -1.693], ["F", 0.9459, 0.3773, -1.693], ["F", 0.197, 0.25, -1.26], ["F", 0.303, 0.75, -1.26], ["F", 0.6485, 0.1056, -0.836], ["F", 0.6485, 0.3944, -0.836], ["F", 0.8515, 0.6056, -0.836], ["F", 0.8515, 0.8944, -0.836], ["F", 0.1485, 0.1056, 0.836], ["F", 0.1485, 0.3944, 0.836], ["F", 0.3515, 0.6056, 0.836], ["F", 0.3515, 0.8944, 0.836], ["F", 0.697, 0.25, 1.26], ["F", 0.803, 0.75, 1.26], ["F", 0.0541, 0.6227, 1.693], ["F", 0.0541, 0.8773, 1.693], ["F", 0.4459, 0.1227, 1.693], ["F", 0.4459, 0.3773, 1.693]], "relaxed_in": "r²SCAN+rVV10"}, "bulk_crystal": {"cell": {"a": 4.642, "b": 8.894, "c": 10.752}, "sites": [["Sn", "4c", 0.0116, 0.25, 0], ["Sb", "4d", 0.4537, 0.5211, 0.25], ["F", "4d", 0.1915, 0.693, 0.25], ["F", "8e", 0.1524, 0.0411, 0.615], ["F", "8e", 0.3649, 0.1672, 0.1094]], "relaxed_in": "r²SCAN+rVV10", "starting_structure": "a guess, made by putting other elements into another crystal's structure, and relaxing or resizing it with learned potentials"}}, "ground_state": {"method": "r²SCAN+rVV10", "program": "dft", "energy_above_hull_meV_per_atom": 0, "magnetic_order": "none"}, "notes_on_the_results": {"notes": ["Where the edges lie is less sure than the gap, since other valleys may come close.", "In HSE06, by the DFT code, at the same positions and without spin–orbit coupling, the layer's gap is 5.40 eV, direct or nearly so. The crystal's gap in HSE06 is 5.27 eV.", "In the DFT code's r²SCAN+rVV10, the layer's gap is 4.77 eV with spin–orbit coupling and 4.83 eV without.", "The shortest contact between the crystal's layers is Sn–F, which may be partly a chemical bond, unlike those in the van der Waals crystals of our tests.", "The remaining notes are on the crystal's structure and ground state.", "Learned potentials relaxed some other structures of this formula and put them higher, and DFT didn't calculate them, so one may still be lower."]}, "run_times": {"this_property": ["r²SCAN+rVV10 single point, 5 runs (28 atoms): from 8 s to 15 s (both of those: 54 k-points) on 16 vCPUs (AMD EPYC), summing to 58 s.", "r²SCAN+rVV10 single point (28 atoms, 4 k-points, cell with vacuum): 34 s on 4 vCPUs (AMD EPYC).", "r²SCAN+rVV10 relaxation in a fixed cell, 5 runs (28 atoms, 9 k-points, cell with vacuum): from 19 s (4 steps) to 25 s (9 steps) on 16 vCPUs (AMD EPYC), summing to 1.9 min.", "r²SCAN+rVV10 single point with band energies, 4 runs (28 atoms, cell with vacuum): from 17 s (8 k-points, bands at 5 k-points) to 45 s (8 k-points, bands at 33 k-points) on 16 vCPUs (AMD EPYC), summing to 1.9 min.", "HSE06 single point with band energies (28 atoms, 4 k-points, bands at 1 k-point, cell with vacuum): 29 s on 32 vCPUs (AMD EPYC).", "HSE06 single point with band energies (28 atoms, 16 k-points, bands at 1 k-point): 22 s on 16 vCPUs (AMD EPYC).", "r²SCAN+rVV10+SOC single point with band energies (28 atoms, 4 k-points, bands at 13 k-points, cell with vacuum): 53 s on 16 vCPUs (AMD EPYC).", "Together these used 1.9 vCPU-hours."]}}